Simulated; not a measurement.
{"formula": "PbTiO3", "space_group": "C2/c", "property": "spin–orbit splittings at the band edges", "method": {"name": "r²SCAN with spin–orbit coupling", "program": "dft", "known_error": "In our tests on 11 semiconductors with no atom heavier than tellurium, r²SCAN's split-off energies were typically 5% under the measured ones (in Carrier and Wei, arXiv:cond-mat/0403409), while its gaps are usually too narrow, and its spin splittings have had only one test against measurement (Sakano et al., arXiv:1205.3005)."}, "notes": ["The bands, and so the gap, were made self-consistent with spin–orbit coupling, with no atom moved.", "The crystal has an inversion, which with time reversal keeps every level twofold, so no band's spins are split.", "Coordinates of k are in the reciprocal axes of the conventional cell.", "The remaining notes are on the crystal's structure and ground state.", "In a wide-gap oxide of Ti, V, Nb, Ta, Mo or W, the gap in r²SCAN is typically 0 to 15% below the measured edge of absorption, by our tests."], "caution": "The crystal's structure or ground state is in some doubt; see the notes after the results.", "values": {"r²SCAN_gap_without_the_coupling_eV": 3.01, "r²SCAN_gap_with_the_coupling_eV": 2.92, "valence_top_at": "zone-boundary point k = (0, 1, 0)", "conduction_bottom_at": "near k = (0.67, 0, −0.46)", "valence_spin_splitting_meV": 0, "valence_spin_splitting_coefficient_α_eV_Å": 0, "conduction_spin_splitting_meV": 0, "conduction_spin_splitting_coefficient_α_eV_Å": 0}, "structure": {"cell": {"a": 10.282, "b": 11.968, "c": 5.163, "beta": 88.39}, "sites": [["Pb", "8f", 0.1973, 0.1523, 0.2499], ["Ti", "4e", 0, 0.4304, 0.25], ["Ti", "4e", 0, 0.6977, 0.25], ["O", "8f", 0.0962, 0.4388, 0.9158], ["O", "8f", 0.102, 0.323, 0.4198], ["O", "8f", 0.1381, 0.2159, 0.8516]], "relaxed_in": "r²SCAN", "starting_structure": "a calculated one from the Alexandria database"}, "ground_state": {"method": "r²SCAN", "program": "dft", "energy_above_hull_meV_per_atom": 44, "magnetic_order": "none"}, "notes_on_the_results": {"notes": ["Without the coupling, the valence edge at the zone-boundary point k = (0, 1, 0) has three levels within 267 meV. With it, the second pair of levels there lies 76 meV lower than the first, and the third 273 meV lower. The closest fit to one threefold level has a split-off energy of 54 meV. That doesn't count as a value, since unrelated levels can fit an energy so far under their spread by chance.", "Without the coupling, the conduction edge isn't a threefold level that lies clear of the other bands, so it gets no split-off energy.", "The remaining notes are on the crystal's structure and ground state.", "The crystal's relaxation moved far from the starting structure.", "The crystal lies 44 meV per atom above another structure of this formula, a measured one (COD 2107521) in space group P4mm."]}, "run_times": {"this_property": ["r²SCAN+SOC single point with band energies (20 atoms, 30 k-points, with a search for the band edges over many further k-points): 14 s on 16 vCPUs (AMD EPYC)."]}}